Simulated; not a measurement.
{"material": "amorphous Ni₆₉La₂₅P₆", "nominal_atomic_percent": {"La": 25.0, "Ni": 69.0, "P": 6.0}, "how_its_cells_were_made": "The learned potential PET-MAD-S 1.6 cooled 6 melts of about 100 atoms (starting temperature 1600 to 2000 K) at 17 to 23 K/ps, with its pressure corrected to DFT's, to 45% of their starting temperature, and then to 300 K in a few ps. VASP, in r²SCAN at one k-point, without spin, then relaxed each glass's atoms and volume at 0 K. So fast a quench leaves more disorder than a real glass has, and the composition may really crystallise or unmix.", "cell": "Number 1 of 6. One cell's values scatter about the glass's.", "atoms_in_the_cell": {"La": 24, "Ni": 67, "P": 6}, "structure": {"method": "A learned potential's quench, relaxed in r²SCAN by VASP.", "cubic_cell_side_angstrom": 11.66, "positions_angstrom": {"La": [[10.41, 6.12, 0.58], [1.87, 0.36, 1.56], [10.76, 1.74, 5.52], [9.1, 8.55, 5.78], [3.31, 5.28, 4.03], [8.61, 11.29, 3.62], [2.34, 0.51, 9.32], [11.44, 3.16, 8.96], [1.65, 8.33, 2.27], [3.32, 6.87, 9.33], [8.23, 10.82, 9.48], [5.88, 8.58, 11.42], [8.34, 5.17, 8.48], [7.48, 3.99, 0.47], [0.62, 7.14, 5.66], [10.57, 2.65, 2.23], [6.67, 5.56, 5.17], [3.3, 4.01, 1.03], [7.98, 7.57, 2.46], [5.61, 1.08, 2.27], [4.9, 3.58, 9.31], [6.71, 1.53, 6.55], [3.96, 8.62, 5.98], [11.66, 9.59, 10.72]], "Ni": [[6.95, 10.11, 6.73], [0.17, 6.19, 9.87], [2.3, 2.54, 10.93], [6.57, 8.66, 4.61], [11.14, 4.71, 4.24], [2.01, 4.66, 9.96], [10.3, 9.43, 1.89], [1.39, 0.9, 4.47], [6.18, 11.23, 0.14], [1.01, 3.95, 5.96], [3.63, 6.94, 0.92], [8.86, 4.78, 3.3], [8.06, 2.31, 9.7], [9.84, 2.97, 11.31], [5.43, 9.3, 8.56], [5.12, 2.87, 4.32], [9.08, 8.66, 11.61], [0.45, 4.04, 0.05], [6.27, 10.01, 2.45], [7.95, 8.37, 8.64], [2.98, 5.4, 6.57], [0.85, 5.37, 2.38], [5.42, 0.3, 9.15], [10.59, 4.55, 6.73], [2.47, 3.44, 7.88], [2.89, 2.69, 5.54], [11.13, 0.05, 8.03], [6.18, 6.81, 9.1], [4.19, 10.39, 10.39], [8.24, 10.47, 1.1], [3.9, 1.46, 7.23], [4.85, 8.06, 2.89], [4.29, 1.08, 11.36], [1.33, 1.57, 6.94], [5.73, 10.78, 4.76], [8.82, 3.6, 5.53], [1.31, 3.32, 3.62], [2.63, 8.86, 11.31], [0.97, 5.48, 7.81], [4.73, 10.97, 7.0], [6.24, 4.4, 2.84], [9.28, 1.79, 7.78], [11.29, 9.09, 3.97], [0.04, 10.68, 5.71], [11.38, 11.27, 3.16], [9.45, 5.98, 5.35], [0.2, 1.58, 11.47], [9.15, 11.21, 6.7], [10.38, 11.61, 0.81], [8.29, 1.01, 0.15], [1.94, 10.25, 4.25], [5.75, 5.89, 11.27], [1.52, 6.31, 0.12], [10.39, 9.32, 7.93], [7.96, 6.82, 10.7], [3.79, 0.43, 4.78], [4.01, 10.34, 1.11], [10.51, 6.86, 3.33], [4.67, 3.69, 6.64], [10.48, 6.72, 7.64], [2.81, 9.51, 8.63], [9.97, 7.7, 9.68], [2.36, 11.13, 6.52], [6.44, 7.8, 6.94], [0.76, 7.97, 8.42], [10.12, 0.91, 10.07], [5.15, 5.89, 7.23]], "P": [[4.03, 10.19, 3.31], [3.15, 2.16, 3.48], [7.58, 2.87, 3.81], [6.37, 1.48, 10.76], [0.85, 10.0, 7.64], [5.4, 6.15, 1.84]]}}, "density": {"method": "The volume that VASP's r²SCAN gave after the learned potential's quench.", "known_error": "Against 31 measured amorphous metals it was 3% high on average, and its root-mean-square error in a change was 9%.", "g_per_cm3": 7.81}, "resistivity": {"method": "Calculated by the Kubo–Greenwood formula, in r²SCAN without spin, by our plane-wave PAW DFT code, at 500 eV on a shifted 3×3×3 mesh. The formula's delta function is broadened to a half-width of 0.1 eV at 1/e of its height. The conductivity is averaged over the axes. The structure is VASP's relaxed one, with no thermal motion, so the temperature enters only by the Fermi function. Spin–orbit coupling, localisation beyond the cell, and a real sample's impurities, voids and surfaces are left out.", "known_error": "It narrowly missed our bar on 93 measured amorphous metals with under 40% of Mn, Fe and Co. It was about 10% low on average, and the root-mean-square error of the logarithm was 26% (32% among films), against 53% for one constant. By a split made afterwards, the 71 that are based on transition metals give 21% against 28%, with 83% of clearly different pairs in the right order, where our bar is 85%. All ten that measure over 300 µΩ cm came out at 0.4 to 0.7 of that. Only one of the 93 held nitrogen, and none was a boride or phosphide of an early transition metal.", "cautions": ["Some of these results are doubtful; see the notes after them."], "at_300_k_microohm_cm": 250.0, "at_other_broadenings_microohm_cm": {"0.05 eV": 271.0, "0.2 eV": 231.0, "0.4 eV": 209.0}, "notes_on_the_results": {"cautions": ["In this cell, the program found no broadening at which the conductivity is level at 300 K.", "The ten checked alloys that were calculated at over 200 µΩ cm came out at 0.5 to 1.4 of their measured values, and mostly too low."]}}, "density_of_states": {"method": "Our sums over the same levels, in r²SCAN without spin, by our plane-wave PAW DFT code, each broadened by exp(−x²/s²) with s = 0.15 eV, and counting both spins.", "known_error": "It wasn't checked against measurements. A measured Sommerfeld coefficient is larger than the bare one, by the electrons' coupling to vibrations and spins.", "at_the_fermi_level_per_ev_and_atom": 0.69}, "run_times": ["r²SCAN ground state and Kubo–Greenwood sums in our DFT code (97 atoms): 347 s on 16 vCPUs (AMD EPYC)."]}